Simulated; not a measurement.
{"formula": "In3SbS2", "space_group": "Pmn2_1", "property": "Mössbauer parameters", "of": {"nucleus": "121Sb"}, "method": {"name": "r²SCAN+rVV10", "program": "dft", "known_error": "In our tests its isomer shifts missed 16 measured ones by 0.5 mm/s on average, and its quadrupole couplings missed 83 measured ones of various elements, three of them Sb's, by 10% in the median."}, "notes": ["The parameters are for atoms at rest. Velocities are for the γ ray of 37.13 keV. The coupling is eQVzz, for the ground level's tabulated quadrupole moment Q of −543 mb (Stone, IAEA, INDC(NDS)-0833, 2021).", "The isomer shift is against InSb, from the density at the nucleus by a straight line that is fitted to the measured shifts of 16 sites. In our tests that line put InSb itself at +0.47 mm/s, and not at zero. How well it ranks similar crystals hasn't been tested.", "Spin–orbit coupling is left out, which can move the gradients at and beside In and Sb. In our tests it moved some heavy elements' by next to nothing, and Bi's in Bi₂Se₃ by over half."], "values": {"sites": {"Sb": {"isomer_shift_mm_per_s": -0.56, "quadrupole_coupling_mm_per_s": -5.71, "Vzz_1e21_V_per_m2": 13.0, "asymmetry": 0.0, "Vzz_axis": "along b (towards a neighbouring In)"}}}, "structure": {"cell": {"a": 4.13, "b": 17.005, "c": 4.192}, "sites": [["In", "2a", 0, 0.0777, 0], ["In", "2a", 0, 0.4223, 0.0525], ["In", "2a", 0, 0.7422, 0.0868], ["Sb", "2a", 0, 0.2458, 0.091], ["S", "2a", 0, 0.5788, 0.0844], ["S", "2a", 0, 0.9282, 0.0879]], "relaxed_in": "r²SCAN+rVV10", "starting_structure": "a calculated one from the Alexandria database"}, "ground_state": {"method": "r²SCAN+rVV10", "program": "dft", "energy_above_hull_meV_per_atom": 101, "magnetic_order": "none"}, "notes_on_the_results": {"notes": ["By Löwdin's projections, Sb's valence shell holds 1.51 s and 3.43 p electrons, of which the p orbital along the axis of Vzz holds 1.09 electrons, and the two across it 1.17 each on average. These counts move charge from anions to cations, so they compare only between sites with like neighbours, and to about 0.03 electron. In our tests an imbalance of under 0.2 electron followed the gradient poorly. In a few test crystals an s electron was worth about −19 mm/s of shift, and a p electron +1."]}, "run_times": {"this_property": ["r²SCAN+rVV10 single point with electric field gradients, 2 runs (12 atoms): 16 s (288 k-points) and 23 s (648 k-points) on 16 vCPUs (AMD EPYC).", "r²SCAN+rVV10 single point (12 atoms, 288 k-points): 18 s on 16 vCPUs (AMD EPYC).", "Together these used 15 vCPU-minutes."]}}